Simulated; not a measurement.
{"formula": "Tl2FeCrF6", "space_group": "I4/mmm", "property": "Bader charges", "method": {"name": "r²SCAN+U (U = 2.5 eV on Fe and 1 eV on Cr), with Bader's analysis of the density", "program": "our DFT code", "known_error": "In our tests on over 100 crystals, our DFT code's and VASP's mean charges of an element differed by 0.01 e in the median, and by about 0.3 e at most, in perchlorates, where our DFT code's match a calculation with all the electrons."}, "notes": ["A Bader charge is not an oxidation state: in a salt it's usually smaller, and in an alloy it also counts how the atoms share the space.", "Our own script averages the atoms' charges, and gives any maximum of the density on a bond between two like atoms of a non-metal or metalloid to those atoms.", "The values leave out spin–orbit coupling.", "The remaining notes are on the crystal's structure and ground state.", "In our tests on five chlorides and bromides, the gap in r²SCAN with a U was up to 1.5 eV too narrow. We have tested no fluoride, whose gap may be several eV too narrow.", "With spin–orbit coupling a gap in r²SCAN+U is usually too narrow, so it needn't be nearer the real one than the gap without.", "r²SCAN+U can choose the wrong magnetic order, or give one to a crystal that really has none."], "caution": "The crystal's structure or ground state is in some doubt; see the notes after the results.", "values": {"mean_charges_e": {"Tl": 0.88, "Fe": 1.59, "Cr": 1.59, "F": -0.82}, "mean_basin_volumes_Å3": {"Tl": 25.7, "Fe": 9.4, "Cr": 10.4, "F": 13.3}}, "structure": {"cell": {"a": 5.841, "c": 8.855}, "sites": [["Tl", "4d", 0, 0.5, 0.25], ["Fe", "2a", 0, 0, 0], ["Cr", "2b", 0, 0, 0.5], ["F", "4e", 0, 0, 0.2233], ["F", "8h", 0.2593, 0.2593, 0]], "relaxed_in": "r²SCAN+U (U = 2.5 eV on Fe and 1 eV on Cr)", "starting_structure": "a calculated one from the Alexandria database"}, "ground_state": {"method": "r²SCAN+U", "program": "our DFT code", "energy_above_hull_meV_per_atom": 38, "magnetic_order": "antiferromagnetic"}, "notes_on_the_results": {"notes": ["The remaining notes are on the crystal's structure and ground state.", "The lowest calculated mixture of competing phases rests on the fitted energy of Fe, with which that metal's compounds are usually off by 0.1 eV for each of its atoms, and seldom by over 0.3. Alloys and other metal-rich compounds of Fe are left out in r²SCAN+U, and one of them might lower the mixture."]}, "run_times": {"this_property": ["Our DFT code, r²SCAN+U single point with Bader charges (20 atoms, 150 k-points, spin-polarised): 26 s on 16 vCPUs (AMD EPYC)."]}}